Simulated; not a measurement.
{"formula": "GdCu4In", "space_group": "F-43m", "property": "Bader charges", "method": {"name": "r²SCAN, with Bader's analysis of the density", "program": "our DFT code", "known_error": "In our tests on over 100 crystals, our DFT code's and VASP's mean charges of an element differed by 0.01 e in the median, and by about 0.3 e at most, in perchlorates, where our DFT code's match a calculation with all the electrons."}, "notes": ["A Bader charge is not an oxidation state: in a salt it's usually smaller, and in an alloy it also counts how the atoms share the space.", "Our own script averages the atoms' charges, and gives any maximum of the density on a bond between two like atoms of a non-metal or metalloid to those atoms.", "Electrons between the atoms, as in an electride, count as an atom's unless the density has a maximum there.", "The remaining notes are on the crystal's structure and ground state.", "r²SCAN can choose the wrong magnetic order in a metal."], "values": {"mean_charges_e": {"Gd": 1.46, "Cu": -0.34, "In": -0.11}, "mean_basin_volumes_Å3": {"Gd": 16.3, "Cu": 14.2, "In": 20.4}}, "structure": {"cell": {"a": 7.206}, "sites": [["Gd", "4a", 0, 0, 0], ["Cu", "16e", 0.6244, 0.6244, 0.6244], ["In", "4c", 0.25, 0.25, 0.25]], "relaxed_in": "r²SCAN", "starting_structure": "a calculated one from the Materials Project"}, "ground_state": {"method": "r²SCAN", "program": "our DFT code", "energy_above_hull_meV_per_atom": 0, "magnetic_order": "antiferromagnetic"}, "run_times": {"this_property": ["Our DFT code, r²SCAN single point with Bader charges (24 atoms, 256 k-points, spin-polarised): 3.6 min on 16 vCPUs (AMD EPYC)."]}}